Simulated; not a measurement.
{"formula": "SrRhIr2Ga4", "space_group": "R-3m", "property": "relaxed structure and formation energy", "method": {"name": "r²SCAN", "program": "dft", "known_error": "On alloys and other crystals with few anions or none in our tests, it missed measured formation enthalpies by 0.05 eV per atom and volumes by 1.5% on average. Its competing phases and elements may have used any of our builds. Put on one zero, their energies agreed within 0.13 meV per atom in nine of ten, but about one magnetic run in fifty ended in another state."}, "notes": ["A learned potential took the relaxation's first steps, and DFT finished it. No distortion of lower symmetry was looked for, except any that an order of spins or orbitals brings, so the crystal may be unstable against one.", "The values with spin–orbit coupling rest on a further run, with no atom moved. All the others leave it out.", "The hull is built from a list of measured and predicted phases of these elements, in the same method. Most of those were relaxed by a learned potential and then loosely by DFT, which in a few left the potential's cell as it was.", "In our tests the cohesive energies of 22 transition metals missed by 0.4 eV per atom on average, and a compound carries its elements' errors in proportion.", "The states at the Fermi level are averaged over about 0.1 eV.", "A label such as Ga1 counts that element's sites, in the structure's order.", "The formation energy is relative to fcc Sr (ferromagnetic in r²SCAN, unlike the real metal; the moments lower that metal by about 8 meV per Sr atom), fcc Rh, fcc Ir and α-Ga.", "Our list of phases has no other structure of this formula, so none was compared."], "structure": {"cell": {"a": 4.225, "c": 27.51}, "sites": [["Sr", "3a", 0, 0, 0], ["Rh", "3b", 0, 0, 0.5], ["Ir", "6c", 0, 0, 0.2313], ["Ga", "6c", 0, 0, 0.1334], ["Ga", "6c", 0, 0, 0.4081]], "relaxed_in": "r²SCAN", "before_relaxation": {"source": "a calculated one from the Alexandria database", "space_group": "R-3m", "cell": {"a": 4.271, "c": 27.558}, "sites": [["Sr", "3a", 0, 0, 0], ["Rh", "3b", 0, 0, 0.5], ["Ir", "6c", 0, 0, 0.2316], ["Ga", "6c", 0, 0, 0.133], ["Ga", "6c", 0, 0, 0.4067]]}}, "values": {"formation_energy_eV_per_atom": -0.602, "energy_above_hull_meV_per_atom": 62, "cohesive_energy_eV_per_atom": 4.71, "band_gap_eV": 0.0, "states_at_fermi_level_per_eV_per_atom": 0.42, "unenhanced_sommerfeld_coefficient_mJ_per_K2_per_mol_of_atoms": 1.0, "density_g_per_cm3": 10.0, "volume_Å3_per_atom": 17.72, "magnetic_order": "none", "formation_energy_with_spin_orbit_eV_per_atom": -0.593, "band_gap_with_spin_orbit_eV": 0.0, "states_at_fermi_level_with_spin_orbit_per_eV_per_atom": 0.42, "dimensions_of_bonding": 3, "is_polar": false, "nearest_neighbours_Å": {"Rh–Ga": 2.53, "Ir–Ga": 2.55, "Sr–Ga": 3.19}, "neighbours": {"Sr": "6 Ga at 3.19 Å [octahedron, angles 83 to 97°]", "Rh": "8 Ga (2 at 2.53 and 6 at 2.60 Å) and 6 Ir at 3.02 Å", "Ir": "7 Ga (3 at 2.55, 3 at 2.59 and 1 at 2.69 Å) and 3 Rh at 3.02 Å", "Ga1": "4 Ir (3 at 2.59 and 1 at 2.69 Å), 3 Rh at 2.60 Å and 6 Ga (3 at 2.92 and 3 at 3.05 Å)", "Ga2": "1 Rh at 2.53 Å, 3 Ir at 2.55 Å, 3 Ga at 2.92 Å and 3 Sr at 3.19 Å"}, "shortest_distances_of_other_pairs_Å": {"Sr–Ir": 3.72}, "lowest_mixture_of_other_formulas": [{"formula": "SrIr2Ga3", "space_group": "Cmcm", "share_of_atoms": 0.75, "formation_energy_eV_per_atom": -0.643, "structure_is_from": "OQMD"}, {"formula": "RhGa", "space_group": "Pm-3m", "share_of_atoms": 0.25, "formation_energy_eV_per_atom": -0.727, "structure_is_from": "the Materials Project"}], "energy_above_that_mixture_meV_per_atom": 62}, "notes_on_the_results": {"notes": ["No lower state came from starting with parallel or opposed spins."]}, "run_times": {"relaxation_and_ground_state": ["The learned potential PET-MAD, first guess at the structure, which DFT may not use (8 atoms): 10 s on 4 vCPUs (Intel Xeon).", "r²SCAN single point, 7 runs (8 atoms): from 7 s (392 k-points, light settings) to 20 s (100 k-points, spin-polarised) on 4 vCPUs (AMD EPYC), summing to 91 s.", "r²SCAN single point, 3 runs (16 atoms, spin-polarised, light settings): from 14 s (169 k-points) to 33 s (196 k-points) on 16 vCPUs (AMD EPYC), summing to 69 s.", "r²SCAN relaxation (8 atoms, 338 k-points, 5 steps): 9 s on 16 vCPUs (AMD EPYC).", "r²SCAN single point with band energies (8 atoms, 392 k-points, bands at 180 k-points): 8 s on 16 vCPUs (AMD EPYC).", "r²SCAN single point with density of states (8 atoms, 196 k-points, 1,568-point k-mesh for the density of states): 19 s on 4 vCPUs (AMD EPYC).", "r²SCAN+SOC single point with density of states (8 atoms, 196 k-points, 1,568-point k-mesh for the density of states): 22 s on 16 vCPUs (AMD EPYC).", "Together these used 37 vCPU-minutes."]}}